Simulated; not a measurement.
{"formula": "Pt2Au", "space_group": "I4/mmm", "property": "Mössbauer parameters", "of": {"nucleus": "197Au"}, "method": {"name": "r²SCAN", "program": "dft", "known_error": "Those of linear gold(I) were 11 to 38% too small, and those of square-planar gold(III) up to 1.9 mm/s off, most of all where the measured one is near zero."}, "notes": ["Spin–orbit coupling is left out, which can move the gradients at and beside Pt and Au. In our tests it moved some heavy elements' by next to nothing, and Bi's in Bi₂Se₃ by over half."], "caution": "The crystal's structure or ground state is in some doubt; see the notes after the results.", "structure": {"cell": {"a": 2.81, "c": 12.15}, "sites": [["Pt", "4e", 0, 0, 0.3297], ["Au", "2a", 0, 0, 0]], "relaxed_in": "r²SCAN", "starting_structure": "a calculated one from the Alexandria database"}, "values": {"sites": {"Au": {"isomer_shift_mm_per_s": null, "quadrupole_splitting_mm_per_s": -0.18, "Vzz_1e21_V_per_m2": -1.73, "asymmetry": 0, "Vzz_axis": "along c"}}}, "ground_state": {"method": "r²SCAN", "program": "dft", "energy_above_hull_meV_per_atom": 51, "magnetic_order": "none"}, "notes_on_the_results": {"notes": ["The parameters are for atoms at rest. Velocities are for the γ ray of 77.3 keV. The splitting has the sign of eQVzz, for the ground level's tabulated quadrupole moment Q of +547 mb (Stone, IAEA, INDC(NDS)-0833, 2021).", "At Au the isomer shift comes out as −0.56 mm/s.", "By Löwdin's projections in the DFT code, Au's d orbitals hold 9.69 electrons, and dxy + dx²−y² − (dxz + dyz)/2 − dz² is +0.03, with z along the axis of Vzz. These counts move charge from anions to cations, so they compare only between sites with like neighbours, and to about 0.03 electron. A positive imbalance makes Vzz more positive, but uneven p orbitals, which aren't counted, often outweigh it.", "The isomer shift is against a source in Pt, from the density at the nucleus by a straight line that is fitted to the measured shifts of 12 sites. It misses those by nearly a fifth of their range, so the shift isn't given as a value.", "The remaining notes are on the crystal's structure and ground state.", "Another structure of this formula, one from Alexandria in space group P-3m1, lies 13 meV per atom below the crystal."]}, "run_times": {"this_property": ["r²SCAN single point with electric field gradients (3 atoms, 21,600 k-points): 80 s on 4 vCPUs (Intel Xeon).", "r²SCAN single point with electric field gradients on a coarser k-mesh as a check (3 atoms, 8,575 k-points): 47 s on 4 vCPUs (Intel Xeon).", "r²SCAN single point (3 atoms, 4,608 k-points): 30 s on 4 vCPUs (Intel Xeon).", "Together these used 10 vCPU-minutes."]}}